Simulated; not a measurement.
{"material": "amorphous Hf₆₁Ti₃₉ oxide", "nominal_atomic_percent": {"Hf": 20.33, "O": 66.67, "Ti": 13.0}, "how_its_cells_were_made": "The learned potential PET-MAD-S 1.6 cooled 6 melts of about 100 atoms (starting temperature 4000 to 4400 K) at 87 to 97 K/ps, with its pressure corrected to DFT's, to 45% of their starting temperature, and then to 300 K in a few ps. VASP, in r²SCAN+rVV10 without spin, then relaxed each glass's atoms and volume at 0 K. Springs kept the hot anions from pairing. So fast a quench leaves more disorder than a real glass has, and the composition may really crystallise or unmix.", "cell": "Number 6 of 6. One cell's values scatter about the glass's.", "atoms_in_the_cell": {"Hf": 21, "O": 68, "Ti": 13}, "structure": {"method": "A learned potential's quench, last relaxed in r²SCAN+rVV10 by our DFT code.", "cubic_cell_side_angstrom": 10.736, "positions_angstrom": {"Hf": [[4.52, 10.19, 6.98], [6.41, 0.96, 4.17], [9.61, 2.14, 2.78], [2.85, 1.99, 7.55], [3.24, 6.67, 0.86], [3.49, 7.12, 5.77], [6.58, 2.39, 7.25], [0.61, 9.49, 1.97], [1.34, 6.41, 3.42], [9.57, 0.63, 6.36], [2.82, 9.79, 9.83], [4.35, 3.87, 4.6], [5.87, 8.66, 2.6], [1.55, 1.03, 4.6], [1.86, 6.48, 8.64], [6.85, 3.4, 2.06], [0.33, 8.4, 5.78], [9.08, 7.28, 3.06], [3.7, 0.95, 2.17], [10.36, 3.78, 8.18], [8.28, 10.34, 1.17]], "O": [[10.0, 0.34, 2.02], [2.79, 5.28, 10.17], [7.77, 2.38, 3.59], [9.21, 2.05, 7.91], [0.11, 5.42, 9.53], [3.79, 2.93, 9.1], [0.84, 3.96, 0.85], [8.8, 5.2, 7.92], [1.3, 2.69, 8.95], [0.64, 10.34, 5.58], [1.88, 7.78, 1.85], [7.16, 6.85, 6.4], [0.82, 4.33, 3.82], [7.29, 6.94, 2.05], [2.64, 5.44, 4.91], [5.63, 2.59, 5.31], [2.05, 7.93, 4.59], [1.92, 7.8, 7.04], [3.69, 0.01, 0.49], [8.91, 3.96, 1.89], [8.56, 6.05, 10.6], [8.19, 5.71, 4.33], [10.52, 8.64, 3.63], [4.82, 10.29, 3.06], [1.26, 4.97, 7.34], [3.05, 2.67, 1.07], [2.04, 10.62, 2.93], [7.67, 1.22, 5.97], [6.85, 9.67, 7.74], [5.12, 5.6, 5.63], [5.95, 10.15, 5.41], [2.7, 0.03, 8.14], [9.42, 8.67, 1.38], [7.33, 10.32, 2.92], [6.22, 6.96, 9.25], [3.8, 6.14, 7.71], [10.1, 1.49, 4.62], [10.41, 6.15, 2.05], [0.91, 9.9, 10.66], [6.84, 2.07, 9.22], [0.27, 7.77, 9.23], [5.05, 7.35, 1.06], [5.87, 4.7, 3.37], [4.94, 8.21, 6.54], [1.1, 2.31, 6.3], [8.55, 8.35, 9.25], [3.23, 3.5, 6.24], [10.06, 4.18, 6.06], [2.78, 5.31, 2.32], [3.21, 0.56, 5.73], [7.25, 8.1, 4.16], [5.45, 2.03, 2.54], [3.07, 2.54, 3.68], [8.97, 0.11, 10.03], [0.89, 2.07, 2.74], [9.41, 3.44, 10.07], [6.23, 4.68, 0.57], [9.86, 7.21, 7.04], [6.66, 9.29, 0.42], [7.95, 1.75, 1.01], [4.98, 1.31, 7.51], [8.87, 9.45, 5.85], [10.45, 10.16, 7.87], [2.79, 7.79, 9.97], [10.45, 6.57, 4.79], [4.71, 9.41, 9.0], [6.2, 4.35, 7.63], [4.86, 7.38, 3.83]], "Ti": [[9.95, 4.86, 0.62], [2.52, 3.43, 10.18], [10.16, 9.46, 9.42], [9.42, 6.73, 8.92], [1.36, 4.15, 5.69], [8.44, 1.9, 9.84], [6.37, 6.28, 4.39], [9.12, 5.77, 6.04], [1.84, 3.54, 2.35], [5.65, 6.02, 7.55], [6.44, 8.86, 9.33], [6.74, 6.33, 0.36], [7.16, 8.83, 6.04]]}}, "density": {"method": "The volume that VASP's r²SCAN+rVV10 gave after the learned potential's quench.", "known_error": "It was 4% from the measured density (root mean square) in 45 oxide glasses and dense films.", "g_per_cm3": 7.32}, "thermal_conductivity": {"method": "Calculated by the harmonic theory of Allen and Feldman, in r²SCAN+rVV10 without spin, by our plane-wave PAW DFT code. That relaxed the cell's atoms again at its volume, to 0.003 eV/Å, and found its force constants by perturbation theory, at 500 eV and Γ. They were interpolated to 4×4×4 wavevectors, with the long-ranged forces of the Born charges. A mode's diffusivity sums its couplings to the others by the heat flux, and we gave that sum's delta function a Gaussian's standard deviation of 1.1 meV, which is four spacings of the lower half of the modes. The modes have Bose–Einstein statistics, and the structure is frozen at every temperature. Anharmonicity, the long free paths of sound waves, any electrons' heat and a film's interfaces are left out.", "known_error": "It usually reads low, and it failed its check on films. For about 55 bulk oxide glasses at room temperature, it gave a median 0.8 of the measured value, and 0.65 to 1.1 for eight in ten. About a quarter of those were measured as diffusivities, which we multiplied by our own heat capacities. For 19 oxide and nitride films the median was 0.8 too, but that range was 0.5 to 1.6, and it predicted the changes between one laboratory's films no better than assuming none. In–Zn and In–Ga–Zn oxides read 0.45 to 0.75, and no oxide of Hf or Zr could be checked. Other temperatures are nearly unchecked, and the cold values can be much lower still, as Si₃N₄'s was at 100 K.", "cautions": ["Some of these results are doubtful; see the notes after them."], "at_300_k_w_per_m_k": 0.882, "along_x_y_and_z_at_300_k_w_per_m_k": [0.849, 0.843, 0.954], "by_temperature_w_per_m_k": {"100 K": 0.397, "150 K": 0.574, "200 K": 0.71, "250 K": 0.81, "300 K": 0.882, "400 K": 0.974, "500 K": 1.03, "600 K": 1.06}, "notes_on_the_results": {"cautions": ["In this cell, some interpolated modes away from Γ are imaginary, and are left out.", "In this cell, halving or doubling the Gaussian changes the value at 100 K by 11%."]}}, "dielectric_response": {"method": "Perturbation theory in r²SCAN+rVV10 by our DFT code, on a shifted 2×2×2 mesh, with the ions' part from the harmonic modes at Γ. One soft mode can dominate that part in a cell.", "known_error": "These weren't themselves checked against measurements. In 356 oxide cells both constants were a median 2% above those of a method in VASP, whose static constant erred by about 25% against measured oxides. That one was 1.6 to 1.8 times too high for five of nine films with much La or Zr, and only 0.4 to 0.6 of the four highest measured constants, those of Nb₂O₅, SrTa₂O₆, LaLuO₃ and a bismuth borate.", "electronic_dielectric_constant": 4.71, "static_dielectric_constant": 24.5, "mean_born_charges_e": {"Hf": 5.23, "O": -2.54, "Ti": 4.85}}, "run_times": ["r²SCAN+rVV10 relaxation, perturbation theory with a field and Allen–Feldman sums in our DFT code (102 atoms): 757 s on 16 vCPUs (AMD EPYC)."]}